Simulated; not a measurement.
{"formula": "ZnRhF5", "space_group": "C2/c", "property": "electric field gradients and quadrupole couplings", "method": {"name": "r²SCAN", "program": "dft", "known_error": "In our tests on 74 crystals, 83 quadrupole couplings of various elements lay typically 10% from the measured ones, and within 25% four times in five, though small ones can be far off."}, "notes": ["The gradients are for atoms at rest. Vzz is the tensor's principal value of largest size. A coupling is the size of eQVzz/h, for the isotope's tabulated quadrupole moment Q (Stone, IAEA, INDC(NDS)-0833, 2021). A site's number counts its element's sites in the structure's order.", "The remaining notes are on the crystal's structure and ground state.", "In our tests on compounds of Rh, Ir, Pd, Pt or Au with oxygen or a halogen, the gap in r²SCAN was typically 30 to 50% narrower than HSE06's, which may itself be too wide."], "caution": "Some of these results are doubtful; see the notes after them.", "values": {"sites": {"Zn": {"Vzz_1e21_V_per_m2": -5.95, "asymmetry": 0.08, "Vzz_axis": "towards a neighbouring F", "isotope": "67Zn", "quadrupole_coupling_size_MHz": 17.6, "highest_NQR_line_MHz": 5.26}, "Rh": {"Vzz_1e21_V_per_m2": -6.34, "asymmetry": 0.95}, "F1": {"Vzz_1e21_V_per_m2": -16.0, "asymmetry": 0.97}, "F2": {"Vzz_1e21_V_per_m2": 15.6, "asymmetry": 0.47}, "F3": {"Vzz_1e21_V_per_m2": 19.7, "asymmetry": 0.07}}}, "structure": {"cell": {"a": 8.333, "b": 6.293, "c": 7.351, "beta": 114.21}, "sites": [["Zn", "4e", 0, 0.4811, 0.25], ["Rh", "4a", 0, 0, 0], ["F", "4e", 0, 0.1179, 0.25], ["F", "8f", -0.035, 0.3059, 0.5337], ["F", "8f", 0.2482, 0.5662, 0.8546]], "relaxed_in": "r²SCAN", "starting_structure": "a calculated one from the Alexandria database"}, "ground_state": {"method": "r²SCAN", "program": "dft", "energy_above_hull_meV_per_atom": 71, "magnetic_order": "none"}, "notes_on_the_results": {"notes": ["Where the asymmetry is near 1, Vzz's sign and axis say little.", "The remaining notes are on the crystal's structure and ground state.", "The crystal's relaxation moved far from the starting structure."]}, "run_times": {"this_property": ["r²SCAN single point with electric field gradients (14 atoms, 245 k-points): 6 s on 16 vCPUs (AMD EPYC)."]}}